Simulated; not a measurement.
{"formula": "CuHgPtO4", "space_group": "Imma", "property": "refractive index and optical absorption", "method": {"name": "r²SCAN by independent particles, moved to HSE06's gap, without excitons, local fields, phonons or spin–orbit coupling", "program": "dft", "known_error": "We have no test on magnets, and in our tests on 54 other crystals with direct gaps over 1.2 eV, it missed the refractive index measured below the gap by 3% on average."}, "notes": ["The onsets share the error of HSE06's gap. In our tests on nine magnetic oxides of copper, HSE06's gap was always wider than the measured one, by 1.4 eV on average.", "The remaining notes are on the crystal's structure and ground state.", "r²SCAN binds monovalent Cu in oxides too weakly against divalent Cu and the metal, by about 0.1 eV for each Cu atom in our test against measurement. So it makes Cu₂O unstable against CuO and Cu, though the real one is stable.", "r²SCAN can choose the wrong magnetic order, or give one to a crystal that really has none."], "caution": "Some of these results are doubtful; see the notes after them.", "values": {"refractive_index_at_long_wavelengths": 2.61, "electronic_permittivity": 6.79, "refractive_index_at_589_nm": 2.93, "refractive_index_at_589_nm_by_polarisation": {"along a": 2.9, "along b": 3.03, "along c": 2.85}, "birefringence_at_long_wavelengths": 0.161, "birefringence_at_589_nm": 0.189, "abbe_number": null, "onset_of_direct_absorption_at_1_per_μm_eV": 2.4, "onset_above_band_gap_eV": 0.51, "onset_of_direct_absorption_at_10_per_μm_eV": 2.61, "direct_absorption_at_589_nm_per_μm": 0.021, "efficiency_of_an_ideal_solar_cell_0.5_μm_thick_by_direct_absorption_percent": 12.1}, "structure": {"cell": {"a": 5.716, "b": 6.264, "c": 9.787}, "sites": [["Cu", "4c", 0.25, 0.25, 0.25], ["Hg", "4e", 0, 0.25, 0.667], ["Pt", "4a", 0, 0, 0], ["O", "8h", 0, 0.0452, 0.2042], ["O", "8i", 0.2241, 0.25, 0.9967]], "relaxed_in": "r²SCAN", "starting_structure": "a calculated one from the Alexandria database"}, "ground_state": {"method": "r²SCAN", "program": "dft", "energy_above_hull_meV_per_atom": 4, "magnetic_order": "antiferromagnetic"}, "notes_on_the_results": {"notes": ["Every transition is moved up by 1.25 eV, which makes the least direct gap 2.07 eV, as in HSE06. The band gap in HSE06 is 1.89 eV, and without phonons nothing is absorbed between the two.", "The transition across r²SCAN's least direct gap is forbidden or nearly so: its Kane energy 2|p|²/m is under 0.01 eV. The first transition at that point whose mean Kane energy is 1 eV or more lies 1.56 eV higher.", "Direct absorption that is under 1 per μm, but can still matter in a thick piece, begins at the least direct gap of 2.07 eV.", "The polarisations' onsets lie close together: their spread, from where one reaches 1 per μm to where all do, is 0.07 eV.", "Up to 9 eV, the mean ε₂, smoothed by 0.1 eV, has 5 peaks, of which the lowest in energy and the most prominent are 4.9 at 2.8 eV, 6.8 at 4.2 eV, 6.4 at 6.0 eV and 4.8 at 8.1 eV.", "Light of 589 nm lies above the direct gap, so the index there is the real part of a complex one, which we haven't tested and which can change fast with the wavelength. The mean index rises by 0.5522 from 656 to 486 nm, for an Abbe number of 3.5, which doesn't count, since the crystal absorbs at or near those wavelengths.", "Sunlight (AM1.5G) offers 17.1 mA/cm² above the band gap of 1.89 eV, of which a film 500 nm thick on a mirror, with no reflection at its front, absorbs 8.3 by direct transitions. With only the radiative loss of a perfect absorber with that gap, a film's efficiency would be 12.1%. That is as uncertain as the absorption near the edge.", "The shift exceeds the gap that it corrects, so the strength of the absorption near the edge is uncertain. Where that absorption is strong, the index is uncertain too, even at long wavelengths. In a magnet one shift for all transitions is crude, and those within an ion's own shell, which colour many such crystals, are missing. Its magnetic order, with its orbitals, has less symmetry than the given structure, and so adds to any difference between polarisations. Domains, or warmth, would average that part out. If p, d or f levels of Hg and Pt form a band edge, spin–orbit coupling mixes them, which can brighten a weak or forbidden transition, though not one that parity forbids.", "The order of its spins splits polarisations that the given structure makes alike, so the spread of the onsets is unsure, and the birefringence may owe something to that order.", "The remaining notes are on the crystal's structure and ground state.", "Without a U, the gap in r²SCAN of a compound with moments on an open d shell can be several times too narrow."]}, "run_times": {"this_property": ["HSE06 single point with band energies (28 atoms, 30 k-points, bands at 7 k-points, spin-polarised): 5.7 min on 16 vCPUs (Intel Xeon).", "r²SCAN single point with independent-particle optics (28 atoms, 128 k-points, 64-point k-mesh for the optics, 260 bands, k·p interpolation between the k-points, spin-polarised): 3.9 min on 16 vCPUs (Intel Xeon).", "r²SCAN single point with independent-particle optics (28 atoms, 128 k-points, 1 k-point for the optics, 56 empty bands, spin-polarised): 85 s on 16 vCPUs (Intel Xeon).", "Together these used 2.9 vCPU-hours."]}}